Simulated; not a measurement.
{"formula": "LaPd5", "space_group": "P6/mmm", "property": "orbital make-up of the electronic states", "method": {"name": "r²SCAN, with Löwdin's projections of the states", "program": "our DFT code", "known_error": "In our tests on 61 crystals, our DFT code and VASP agreed within 0.05 eV on a centre and 1 point on a share nine times in ten, but another choice of orbitals often changes a share by 10 to 60% of itself, and typically moves a centre by 0.1 eV, or by 0.3 for an early metal's d and 0.7 for a metal's p."}, "notes": ["Our DFT code projects the states on free atoms' orbitals, made orthogonal by Löwdin's method, and our own script averages over energy, so counts and shares are approximate.", "A shell's centre is the mean energy of the middle 80% of its filled states, over all its element's atoms, and its marks are the means around their 10% and 90% points. Its count includes its share of the bonds, so a formally empty shell has one too.", "Energies are from the Fermi level, and states are counted down to −12 eV, or −17 for La 5d. A shell may have gaps between its marks, so its centre is a mean and needn't be a level. Weight in a distant band can pull a mark far out, and the centre too.", "Densities of states are of both spins, and are converged to about 5%, except beside narrow peaks and in dips. Those at the Fermi level are averaged over about 0.1 eV, so beside a steep edge they take in its tail.", "The rest of the states lies in shells that aren't named, such as most elements' outer s, or in no orbital, as between the atoms. Most metals' empty p shells aren't projected on, so their neighbours' counts and shares take in part of that weight.", "The d shell of La is wide enough to take in part of the neighbours' states, so its weight in the filled states and at the Fermi level can be too high.", "The f shell of La is empty in the free atom, so its count is mixed in from other states, and its weight in the filled states and at the Fermi level depends much on the projection."], "structure": {"cell": {"a": 5.341, "c": 4.477}, "sites": [["La", "1a", 0, 0, 0], ["Pd", "2c", "1/3", "2/3", 0], ["Pd", "3g", 0.5, 0, 0.5]], "relaxed_in": "r²SCAN", "starting_structure": "a measured one from the Crystallography Open Database"}, "values": {"filled_shells": {"La 5d": {"electrons_per_atom": 1.8, "centre_eV": -2.69, "lower_mark_eV": -4.5, "upper_mark_eV": -0.7}, "La 4f": {"electrons_per_atom": 0.2, "centre_eV": -2.06, "lower_mark_eV": -4.0, "upper_mark_eV": -0.6}, "Pd 4d": {"electrons_per_atom": 9.3, "centre_eV": -2.63, "lower_mark_eV": -4.4, "upper_mark_eV": -0.9}}, "states_at_the_fermi_level_per_eV_per_atom": 0.99, "mean_states_per_eV_per_atom_in_ranges_from_the_fermi_level": {"−1.5 to 0 eV": 1.43, "−0.3 to 0 eV": 0.94, "0 to 0.3 eV": 0.55, "0 to 1.5 eV": 0.37}, "shares_at_the_fermi_level_percent": {"Pd 4d": 86, "La 5d": 4, "La 4f": 1, "the rest": 9}, "states_at_the_fermi_level_per_eV_per_atom_of_its_element": {"La 5d": 0.22, "La 4f": 0.036, "Pd 4d": 1.03}}, "ground_state": {"method": "r²SCAN", "program": "our DFT code", "energy_above_hull_meV_per_atom": 0, "magnetic_order": "none"}, "notes_on_the_results": {"notes": ["Within 1.5 eV of the Fermi level the density of states, per eV and atom and averaged over about 0.1 eV, is highest (3.05) at the lower end of that range. Within 1.5 eV of the Fermi level it is lowest (0.28) at +1.35 eV."]}, "run_times": {"this_property": ["Our DFT code, r²SCAN single point with density of states (6 atoms, 8×8×8 k-mesh, 2,940-point k-mesh for the density of states): 35 s on 4 vCPUs (Intel Xeon)."]}}